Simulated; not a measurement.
{"formula": "LuOBr", "space_group": "P4/nmm", "property": "electronic permittivity and Born charges", "method": {"name": "HSE06 perturbation theory, with the ions held, on the structure from r²SCAN+rVV10", "program": "dft", "known_error": "In our tests of HSE06 on 19 crystals without moments, the electronic permittivity was typically 2% from the measured one, and at worst 35% too low."}, "notes": ["The indices and the reflectance, at normal incidence, hold well below the gap and above the vibrations, and the polarisability is by Clausius and Mossotti's relation. A single permittivity is a mean over directions, and the single index and the reflectance follow from the mean electronic permittivity. The principal indices are listed lowest first, and the birefringence is their spread.", "Tensors have x along a and y in the plane of a and b, and a Born tensor is that of the atom at its site's listed position, with a row for each direction of the field.", "The structure's stability wasn't tested in HSE06.", "The remaining notes are on the crystal's structure and ground state.", "A real form can lie above another if it is made at high pressure or temperature. DFT can also misrank two forms, as r²SCAN puts rutile above anatase, and hcp Co above bcc.", "The gap in r²SCAN+rVV10 is typically 20 to 30% too narrow, by our tests."], "values": {"electronic_permittivity": 3.9, "refractive_index": 1.97, "principal_refractive_indices": [1.875, 2.022, 2.022], "birefringence": 0.147, "reflectance_below_the_gap": 0.107, "electronic_polarisability_Å3_per_formula_unit": 6.82, "electronic_permittivity_tensor": [[4.09, 0, 0], [0, 4.09, 0], [0, 0, 3.52]], "born_charges_e": [{"site": "Lu", "mean": 3.72, "tensor": [[4.17, 0, 0], [0, 4.17, 0], [0, 0, 2.84]]}, {"site": "O", "mean": -2.48, "tensor": [[-2.73, 0, 0], [0, -2.73, 0], [0, 0, -1.98]]}, {"site": "Br", "mean": -1.25, "tensor": [[-1.44, 0, 0], [0, -1.44, 0], [0, 0, -0.86]]}]}, "structure": {"origin_choice": 2, "cell": {"a": 3.743, "c": 8.298}, "sites": [["Lu", "2c", 0.25, 0.25, 0.1334], ["O", "2a", 0.75, 0.25, 0], ["Br", "2c", 0.25, 0.25, 0.67]], "relaxed_in": "r²SCAN+rVV10", "starting_structure": "a measured one from the Crystallography Open Database"}, "ground_state": {"method": "r²SCAN+rVV10", "program": "dft", "energy_above_hull_meV_per_atom": 13, "magnetic_order": "none"}, "notes_on_the_results": {"notes": ["The remaining notes are on the crystal's structure and ground state.", "The crystal lies 13 meV per atom above another structure of this formula, one from Alexandria in space group R-3m."]}, "run_times": {"this_property": ["HSE06 single point (6 atoms, 32 k-points): 10 s on 16 vCPUs (AMD EPYC).", "HSE06 DFPT permittivity and Born charges with their ground state (6 atoms, 32 k-points, further k-points of its own for the field's response): 34 s on 16 vCPUs (AMD EPYC).", "Together these used 12 vCPU-minutes."]}}